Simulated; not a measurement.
{"formula": "AlAsO4", "space_group": "P3_121", "property": "electric field gradients and quadrupole couplings", "method": {"name": "r²SCAN", "program": "dft", "known_error": "In our tests on 74 crystals, 83 quadrupole couplings of various elements lay typically 10% from the measured ones, and within 25% four times in five, though small ones can be far off."}, "notes": ["The gradients are for atoms at rest. Vzz is the tensor's principal value of largest size. A coupling is the size of eQVzz/h, for the isotope's tabulated quadrupole moment Q (Stone, IAEA, INDC(NDS)-0833, 2021). A site's number counts its element's sites in the structure's order.", "The remaining notes are on the crystal's structure and ground state.", "The gap in r²SCAN is typically 20 to 30% too narrow, by our tests."], "caution": "Some of these results are doubtful; see the notes after them.", "structure": {"cell": {"a": 5.035, "c": 11.265}, "sites": [["Al", "3a", 0.4576, 0, "1/3"], ["As", "3b", 0.4557, 0, "5/6"], ["O", "6c", 0.1087, 0.7019, 0.2809], ["O", "6c", 0.1178, 0.7138, 0.7866]], "relaxed_in": "r²SCAN", "starting_structure": "a measured one from the Crystallography Open Database"}, "values": {"sites": {"Al": {"Vzz_1e21_V_per_m2": 0.72, "asymmetry": 0.57, "isotope": "27Al", "quadrupole_coupling_size_MHz": 2.56, "highest_NQR_line_MHz": 0.726}, "As": {"Vzz_1e21_V_per_m2": 1.37, "asymmetry": 0.85, "Vzz_axis": "at right angles to c", "isotope": "75As", "quadrupole_coupling_size_MHz": 10.3, "highest_NQR_line_MHz": 5.74}, "O1": {"Vzz_1e21_V_per_m2": 13.4, "asymmetry": 0.22, "isotope": "17O", "quadrupole_coupling_size_MHz": 8.27, "highest_NQR_line_MHz": 2.46}, "O2": {"Vzz_1e21_V_per_m2": 13.5, "asymmetry": 0.19, "isotope": "17O", "quadrupole_coupling_size_MHz": 8.33, "highest_NQR_line_MHz": 2.48}}}, "ground_state": {"method": "r²SCAN", "program": "dft", "energy_above_hull_meV_per_atom": 0, "magnetic_order": "none"}, "notes_on_the_results": {"notes": ["By Löwdin's projections, As's p orbital along the axis of Vzz holds 0.63 electrons, and the two across it 0.64 each on average. These counts move charge from anions to cations, so they compare only between sites with like neighbours, and to about 0.03 electron. So small an imbalance says little about the gradient.", "Where the asymmetry is near 1, Vzz's sign and axis say little."]}, "run_times": {"this_property": ["r²SCAN single point with electric field gradients (18 atoms, 243 k-points): 15 s on 4 vCPUs (AMD EPYC).", "r²SCAN single point (18 atoms, 243 k-points): 22 s on 4 vCPUs (AMD EPYC).", "Together these used 2.5 vCPU-minutes."]}}